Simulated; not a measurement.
{"formula": "TaAlSi", "space_group": "Fdd2", "property": "orbital make-up of the electronic states", "method": {"name": "r²SCAN, with Löwdin's projections of the states", "program": "our DFT code", "known_error": "In our tests on 61 crystals, our DFT code and VASP agreed within 0.05 eV on a centre and 1 point on a share nine times in ten, but another choice of orbitals often changes a share by 10 to 60% of itself, and typically moves a centre by 0.1 eV, or by 0.3 for an early metal's d and 0.7 for a metal's p."}, "notes": ["Our DFT code projects the states on free atoms' orbitals, made orthogonal by Löwdin's method, and our own script averages over energy, so counts and shares are approximate.", "A shell's centre is the mean energy of the middle 80% of its filled states, over all its element's atoms, and its marks are the means around their 10% and 90% points. Its count includes its share of the bonds, so a formally empty shell has one too.", "Energies are from the Fermi level, and states are counted down to −17 eV. A shell may have gaps between its marks, so its centre is a mean and needn't be a level. Weight in a distant band can pull a mark far out, and the centre too.", "Densities of states are of both spins, and are converged to about 5%, except beside narrow peaks and in dips. Those at the Fermi level are averaged over about 0.1 eV, so beside a steep edge they take in its tail.", "The rest of the states lies in shells that aren't named, such as most elements' outer s, or in no orbital, as between the atoms. Most metals' empty p shells aren't projected on, so their neighbours' counts and shares take in part of that weight.", "These states are calculated without spin–orbit coupling, which would split Ta 5d."], "values": {"filled_shells": {"Ta 5d": {"electrons_per_atom": 4.3, "centre_eV": -2.14, "lower_mark_eV": -6.0, "upper_mark_eV": -0.5}, "Al 3p": {"electrons_per_atom": 2.1, "centre_eV": -3.81, "lower_mark_eV": -9.4, "upper_mark_eV": -0.9}, "Si 3p": {"electrons_per_atom": 2.8, "centre_eV": -3.46, "lower_mark_eV": -7.3, "upper_mark_eV": -1.0}}, "states_at_the_fermi_level_per_eV_per_atom": 0.29, "mean_states_per_eV_per_atom_in_ranges_from_the_fermi_level": {"−1.5 to 0 eV": 0.75, "−0.3 to 0 eV": 0.35, "0 to 0.3 eV": 0.23, "0 to 1.5 eV": 0.27}, "shares_at_the_fermi_level_percent": {"Ta 5d": 69, "Si 3p": 13, "Al 3p": 10, "the rest": 7}, "states_at_the_fermi_level_per_eV_per_atom_of_its_element": {"Ta 5d": 0.59, "Al 3p": 0.09, "Si 3p": 0.11}}, "structure": {"cell": {"a": 4.964, "b": 8.835, "c": 8.396}, "sites": [["Ta", "8a", 0, 0, 0], ["Al", "8a", 0, 0, 0.341], ["Si", "8a", 0, 0, 0.6679]], "relaxed_in": "r²SCAN", "starting_structure": "a calculated one from the Alexandria database"}, "ground_state": {"method": "r²SCAN", "program": "our DFT code", "energy_above_hull_meV_per_atom": 69, "magnetic_order": "none"}, "notes_on_the_results": {"notes": ["Within 1.5 eV of the Fermi level the density of states, per eV and atom and averaged over about 0.1 eV, is highest (1.27) at −1.30 eV. It stays above half of that from −1.83 to −0.68 eV, which reaches beyond those 1.5 eV. Within 1.5 eV of the Fermi level it is lowest (0.16) at +0.45 eV."]}, "run_times": {"this_property": ["Our DFT code, r²SCAN single point with density of states (6 atoms, 9×9×9 k-mesh, 17×17×17 k-mesh for the density of states): 24 s on 16 vCPUs (AMD EPYC)."]}}